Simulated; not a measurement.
{"title": "Selective deposition: a molecule's loss from a full layer of SiMe₃(NMe₂) [(dimethylamino)trimethylsilane] on wurtzite CoO(0001) with 5.7 bridging OH per nm² (a model of cobalt's native oxide), by H₂ [hydrogen]", "notation": "A star marks what is bound to the surface. Where an atom or a bond is called the face's, it may be the layer's.", "scope": "Only a few sorts of loss were searched, and “the by-product” is whatever leaves the layer. No other isomer of what leaves was searched.", "series": [{"series": "Selective deposition: a molecule's loss from a layer of SiMe₃(NMe₂) [(dimethylamino)trimethylsilane] on each surface, by H₂ [hydrogen]", "what_changes": "the surface"}, {"series": "Selective deposition: a molecule's loss from a layer of each inhibitor on wurtzite CoO(0001) with 5.7 bridging OH per nm² (a model of cobalt's native oxide), by H₂ [hydrogen]", "what_changes": "the inhibitor"}, {"series": "Selective deposition: a molecule's loss from a layer of SiMe₃(NMe₂) [(dimethylamino)trimethylsilane] on wurtzite CoO(0001) with 5.7 bridging OH per nm² (a model of cobalt's native oxide), by each co-reactant", "what_changes": "the co-reactant"}], "method": {"slab": "The slab was cut from the bulk crystal, with 3 bilayers, an OH across each pair of top Co, and H on half of its back's O, so that every Co is Co(II) with four bonds. The whole slab was relaxed, and its lowest bilayer then held. An anneal with a learned potential moved half of the OH to other pairs, which r²SCAN+rVV10 found lower. Its moments are opposed, in the lowest collinear order that a search found, and its lattice is kept hexagonal. It carries a layer of SiC₃H₉ from SiMe₃(NMe₂), held by Si–O bonds, in place of some of the face's H (SiMe₃(NMe₂) + H* → SiC₃H₉* + C₂H₇N), with 4 in the cell, or 2.8 per nm². Learned potentials proposed that packing, and it's full by our own criterion. For each sort of loss up to three molecules were tried, from the half that the potential finds better held (or the nearest pairs, for a disulfide), and the easiest is given. A weaker one may go sooner, and the last ones later. For this record DFT relaxed all but the 40 held atoms of the slab's 168 (Co₄₈Si₄C₁₂H₄₈O₅₆), in a periodic cell of 12.74 by 12.74 Å at 120° (1.40 nm²) that is 27.5 Å high.", "dft": "Plane-wave PAW DFT in our DFT code, with a cutoff of 540 eV (around which the plane waves fade out), the Γ point alone, Gaussian smearing of 0.01 eV and a dipole correction. Each gas is one molecule in a box, at the same cutoff. Structures were converged on r²SCAN+rVV10's own forces, to 0.03 eV/Å unless a doubt says otherwise, by our optimiser, in which a learned potential only chooses the next point. Each energy is then a single point with a search for lower electronic states, magnetic ones included. That search keeps the slab's magnetic order. The values in HSE06-D3(BJ), optB88-vdW and rev-vdW-DF2 are such single points on r²SCAN+rVV10's structures, and not those methods' own minima or saddles. ωB97M-V was run only where r²SCAN+rVV10 gives the slab a gap of over 1.2 eV in all the states concerned.", "search_for_poses": "The bound state is the lowest unreacted one that the searches for reactions met, so only places near the reacting sites were tried.", "search_for_reactions": "The sorts of reaction were chosen by rule, from the molecule's groups and the face's sites. Each was searched with the potential PET-MAD (PET-MAD-S 1.6, learned from r²SCAN without spin), with D3(BJ) added, from many docked starts at a few sites of each kind, by climbing from half-made bonds and by driving them. DFT followed the likeliest paths of the likeliest sorts, going by their tops and by how firmly their products are held. A product is its own path's, and a lower one may lie at another site. A saddle has a negative curvature in DFT, and was followed down on both sides. No barrier was searched for between the gas, the bound state and a path's own start. A lower path, or another reaction altogether, may exist.", "warnings": "The optimiser's points go through the program's interface for dynamics, which can warn of a trajectory's energy whenever the search jumps to an unrelated structure. A real change of electronic state at a given structure shows against its single point, and is then listed as a doubt.", "states": "All of these are r²SCAN+rVV10's, unless a key names another method. An atom's number is its place in the cell, and a bonded neighbour is any atom within about 1.3 times the sum of the covalent radii, which at a saddle can be a mere contact. Energies count from the surface before the step, with any arriving gas far away. An imaginary wavenumber is from DFT's curvature along a direction that the optimiser's model gave, so its size is a lower limit. Atoms' moments are Hirshfeld's. A slab's gap and edges are those of the whole thin slab at its k-points, surface states and underside included, so they aren't the material's own. Where a molecule has no bound empty level, its LUMO is a state of its box. The dipole is the whole cell's, and is positive where its positive end is on top. Lists of vibrations hold the other atoms still, and so can give a smaller imaginary one. Positions are those of the molecule and the atoms that hold it, with the vacuum along +z."}, "known_errors": ["This method's transition states missed our check against measurements: r²SCAN+rVV10 put 18 of 19, mostly of small molecules on silicon and metals, lower against the gas than experiments do, and was off by 0.38 eV on average (76% of their mean size, or 3.7 decades in a rate at 250 °C), and rev-vdW-DF2 by 0.30 eV (59%). A second check judged r²SCAN+rVV10's mean errors by pass marks that we fixed beforehand. Its measurements are mostly of small molecules, and its desorptions mostly of weakly bound ones, near 200 K. The 55 free-energy barriers to desorption from metals were 22% off, mostly too high, which passes, but is no better than guessing one value for all (rev-vdW-DF2 was 30% off, mostly too low, and misses). Without Au and Ag r²SCAN+rVV10's error is 32%, which would miss. The 31 on bare oxides and graphite were 18% off, which passes (rev-vdW-DF2 was 29% off, and misses). The 20 prefactors of desorption were 1.5 decades off, mostly too high, which only just passes, but is no better than guessing one value for all. The 16 free-energy barriers to a first reaction on metals were 26% off, mostly too low, which misses (rev-vdW-DF2 was 26% off, mostly too low, and misses). The 14 free-energy barriers to a layer's decomposition on metals were 51% off, mostly too high, which misses, and is no better than guessing one value for all (rev-vdW-DF2 was 50% off, and misses). The worst was four times too high, in a perfect layer that left its fragments no free site, and 3 more layers gave no value. The 10 chances that a precursor reacts at a collision were 4.2 decades off, too high in 8, which misses, and is no better than guessing one value for all (rev-vdW-DF2 was 4.0 decades off, too high in 8, and misses). About half of those references are our estimates from the dose that saturates a face, whereas the calculation is for its best site. The 12 chances that H₂ or CH₄ reacts at a collision with a metal were 1.6 decades off, too high in 12, which passes (rev-vdW-DF2 was 1.0 decades off, too high in 10, and passes). The 43 full layers' densities were 27% off, which misses. On metals the outcome was right for 42 of 43 molecules that react on heating, and 18 of 27 that leave whole, which misses. Another 5 of its slowest cases hadn't ended. No rate was checked for a precursor of Mo, Ru or Hf, on a native oxide, or for any precursor on a layer.", "Four cases with cobalt's spin, three of them on its oxide, were repeated in VASP as r²SCAN+rVV10 single points. Of their 14 energies, 12 agree within 0.03 eV (by 1% of their mean size, on average). The other two are 0.4 and 1.1 eV higher in VASP (32% and 24%), which kept another spin in the first, and probably another electronic state in the second. Two repeats on the metal didn't finish.", "Outside the rates, energies are electronic ones, extrapolated to no smearing, with no zero-point, thermal or entropy terms and no spin–orbit coupling. They hold for this slab and coverage, and the slab's size wasn't varied for this case.", "The layer is one small, perfect patch, and its neighbours' rearranging adds noise to every energy. A molecule beside a gap, a step or an earlier loss may go much sooner. One that has made further bonds to the face or to its neighbours, which this layer leaves out, may go much later.", "These are calculated steps on ideal slabs, and no forecast of whether or where a film grows, even where the methods agree. A rule that we built on such steps called 22 of 50 published cases of selective deposition rightly (44%), where always saying “no selectivity” gets 25.", "On the cobalt oxide, rev-vdW-DF2 and optB88-vdW nearly close the slab's gap (to 0.1 and 0.2 eV, against 0.9 in r²SCAN+rVV10 and 2.6 in HSE06-D3(BJ)), so their values there deserve less trust. For two layers' loss by heat they put the products 0.4 to 1.1 eV (18 to 36%) below r²SCAN+rVV10's, where HSE06-D3(BJ) put them 0.3 eV above."], "doubts": ["A real native oxide is disordered, has the metal beneath it, and is closer to Co(OH)₂ and rock-salt CoO, whose Co has six bonds. Wurtzite stands in for those because a rock-salt slab had several orbital states within about 0.1 eV, between which repeated runs differed. No Hubbard U is applied to Co."], "reactions": [{"sort": "the group's replacement by the co-reactant", "equation": "C₃H₉OSi* + H₂ → C₃H₁₀OSi + H*", "reacting_bonds": {"where_the_path's_search_began": "at a Co atom bonded to four O, for the first molecule that was tried", "bonds_to_form": ["H170–O116", "H169–Co92"], "bonds_to_break": ["H169–H170"], "bonds_free_to_break_or_stay": ["O116–Co92", "O116–Co93", "O116–Co96"]}, "outcome": "Two saddles were found on the path.", "values": [{"quantity": "energy of the highest saddle, from the reactants apart", "eV": {"r²SCAN+rVV10": 0.71, "HSE06-D3(BJ)": 0.75, "optB88-vdW": 0.63, "rev-vdW-DF2": 0.55}, "agreement": "The slab's 4 methods with dispersion agree on the sign, and span 0.20 eV, or 28% of r²SCAN+rVV10's value."}, {"quantity": "largest rise to a saddle on the path itself, between the two states that give it in r²SCAN+rVV10", "definition": "The energy of saddle 2 less that of the path's start. It's the path's largest rise from a minimum to a later saddle. That minimum lies above the reactants apart, so the rise from the gas is larger.", "eV": {"r²SCAN+rVV10": 0.64, "HSE06-D3(BJ)": 0.7, "optB88-vdW": 0.48, "rev-vdW-DF2": 0.36}, "agreement": "The slab's 4 methods with dispersion span 0.34 eV, or 53% of r²SCAN+rVV10's value."}, {"quantity": "reaction energy with all the products on the surface, from the reactants apart", "eV": {"r²SCAN+rVV10": 0.6, "HSE06-D3(BJ)": 0.61, "optB88-vdW": 0.48, "rev-vdW-DF2": 0.4}, "agreement": "The slab's 4 methods with dispersion agree on the sign, and span 0.21 eV, or 35% of r²SCAN+rVV10's value."}, {"quantity": "reaction energy with the by-product in the gas, from the reactants apart", "eV": {"r²SCAN+rVV10": 1.67, "HSE06-D3(BJ)": 1.72, "optB88-vdW": 1.59, "rev-vdW-DF2": 1.26}, "agreement": "The slab's 4 methods with dispersion agree on the sign, and span 0.46 eV, or 28% of r²SCAN+rVV10's value."}, {"quantity": "desorption energy of the by-product, which includes the surface's relaxation afterwards, with no barrier searched for", "eV": {"r²SCAN+rVV10": 1.07, "HSE06-D3(BJ)": 1.11, "optB88-vdW": 1.1, "rev-vdW-DF2": 0.86}, "agreement": "The slab's 4 methods with dispersion agree on the sign, and span 0.25 eV, or 23% of r²SCAN+rVV10's value."}], "states": [{"state": "the path's start", "is": "a minimum", "energy_eV": 0.06, "lengths_Å": {"H170–O116": 3.62, "H169–Co92": 2.84, "H169–H170": 0.75, "O116–Co92": 2.09, "O116–Co93": 2.27, "O116–Co96": 2.21}, "bonded_neighbours_Å": {"Co92": "O73 1.91, O72 1.92, O76 1.92, O116 2.09", "Co93": "O73 2.01, O77 2.02, O78 2.02, O111 2.11", "Co96": "O77 2.00, O76 2.01, O80 2.04, O114 2.15, O116 2.21", "O116": "Si130 1.64, Co92 2.09, Co96 2.21", "H169": "H170 0.75", "H170": "H169 0.75"}, "bader_charges_e": {"Co92": 1.25, "Co93": 1.34, "Co96": 1.33, "O116": -1.53, "H169": -0.02, "H170": 0.0, "sum over the atoms from the gas": -0.02}, "moments_muB": {"cell": 0.0, "Co85": -2.61, "Co96": -2.61, "Co95": 2.61, "Co94": -2.61}, "gap_eV": {"r²SCAN+rVV10": 1.03, "HSE06-D3(BJ)": 2.67}, "dipole_e_Å": -0.11}, {"state": "saddle 1", "is": "a saddle", "energy_eV": 0.33, "lengths_Å": {"H170–O116": 2.57, "H169–Co92": 1.98, "H169–H170": 0.77, "O116–Co92": 2.51, "O116–Co93": 2.12, "O116–Co96": 2.11}, "angles_deg": {"H169–H170–O116": 110, "Co92–O116–H170": 46, "Co93–O116–H170": 92, "Co96–O116–H170": 130, "H170–H169–Co92": 79, "O116–Co92–H169": 80}, "imaginary_wavenumber_per_cm": 47, "bonded_neighbours_Å": {"Co92": "O73 1.91, O76 1.92, O72 1.93", "Co93": "O73 2.02, O77 2.03, O78 2.04, O116 2.12, O111 2.16", "Co96": "O77 2.00, O76 2.03, O80 2.05, O116 2.11, O114 2.18", "O116": "Si130 1.64, Co96 2.11, Co93 2.12", "H169": "H170 0.77", "H170": "H169 0.77"}, "bader_charges_e": {"Co92": 1.25, "Co93": 1.35, "Co96": 1.34, "O116": -1.54, "H169": -0.01, "H170": -0.01}, "moments_muB": {"cell": 0.0, "Co85": -2.61, "Co96": -2.61, "Co95": 2.61, "Co88": 2.61}, "gap_eV": {"r²SCAN+rVV10": 1.02, "HSE06-D3(BJ)": 2.67}, "dipole_e_Å": -0.14}, {"state": "intermediate 1", "is": "a minimum", "energy_eV": 0.31, "lengths_Å": {"H170–O116": 2.6, "H169–Co92": 1.82, "H169–H170": 0.78, "O116–Co92": 2.91, "O116–Co93": 2.09, "O116–Co96": 2.07}, "other_bonds_since_the_reactants": "Co92–H170 formed"}, {"state": "saddle 2", "is": "a saddle", "energy_eV": 0.71, "lengths_Å": {"H170–O116": 1.28, "H169–Co92": 1.65, "H169–H170": 1.01, "O116–Co92": 2.96, "O116–Co93": 2.78, "O116–Co96": 2.1}, "angles_deg": {"H169–H170–O116": 168, "Co92–O116–H170": 28, "Co93–O116–H170": 85, "Co96–O116–H170": 102, "H170–H169–Co92": 90, "O116–Co92–H169": 50}, "imaginary_wavenumber_per_cm": 749, "bonded_neighbours_Å": {"Co92": "H169 1.65, O72 1.91, O73 1.91, O76 1.92", "Co93": "O77 1.97, O78 1.98, O73 1.99, O111 2.08", "Co96": "O77 2.02, O76 2.03, O80 2.05, O116 2.10, O114 2.17", "O116": "Si130 1.66, Co96 2.10", "H169": "Co92 1.65", "H170": "none"}, "bader_charges_e": {"Co92": 1.16, "Co93": 1.31, "Co96": 1.35, "O116": -1.47, "H169": -0.38, "H170": 0.38}, "moments_muB": {"cell": 0.0, "Co85": -2.61, "Co96": -2.61, "Co95": 2.61, "Co94": -2.61}, "gap_eV": {"r²SCAN+rVV10": 1.02, "HSE06-D3(BJ)": 2.67}, "dipole_e_Å": -0.17}, {"state": "the path's end", "is": "a minimum", "energy_eV": 0.6, "lengths_Å": {"H170–O116": 1.03, "H169–Co92": 1.61, "H169–H170": 1.42, "O116–Co92": 3.07, "O116–Co93": 3.06, "O116–Co96": 2.23}, "bonded_neighbours_Å": {"Co92": "H169 1.61, O72 1.92, O73 1.93, O76 1.95", "Co93": "O73 1.96, O78 1.96, O77 1.96, O111 2.07", "Co96": "O77 2.00, O76 2.01, O80 2.03, O114 2.16", "O116": "H170 1.03, Si130 1.68", "H169": "Co92 1.61", "H170": "O116 1.03"}, "bader_charges_e": {"Co92": 1.09, "Co93": 1.28, "Co96": 1.34, "O116": -1.47, "H169": -0.46, "H170": 0.54}, "moments_muB": {"cell": 0.0, "Co85": -2.61, "Co95": 2.61, "Co88": 2.61, "Co86": 2.61}, "gap_eV": {"r²SCAN+rVV10": 1.0, "HSE06-D3(BJ)": 2.64}, "dipole_e_Å": -0.1}, {"state": "the surface after the step", "is": "a minimum", "lengths_Å": {"H169–Co92": 1.59}, "bonded_neighbours_Å": {"Co92": "H169 1.59, O72 1.95, O76 1.95, O73 1.95", "Co93": "O73 1.95, O78 1.97, O77 1.97, O111 2.08", "Co96": "O76 1.95, O77 1.97, O80 1.98, O114 2.08", "H169": "Co92 1.59"}, "bader_charges_e": {"Co92": 1.05, "Co93": 1.27, "Co96": 1.26, "H169": -0.45}, "moments_muB": {"cell": 0.0, "Co85": -2.62, "Co86": 2.62, "Co88": 2.62, "Co95": 2.61}, "gap_eV": {"r²SCAN+rVV10": 0.95, "HSE06-D3(BJ)": 2.52}, "band_edges_from_the_vacuum_eV": {"r²SCAN+rVV10": {"highest_filled": -3.66, "lowest_empty": -2.71}, "HSE06-D3(BJ)": {"highest_filled": -4.48, "lowest_empty": -1.96}}, "dipole_e_Å": -0.27}, {"state": "the leaving gas", "is": "a molecule of SiC₃H₁₀O", "lengths_Å": {"H170–O116": 0.96}, "bonded_neighbours_Å": {"O116": "H170 0.96, Si130 1.66", "H170": "O116 0.96"}, "bader_charges_e": {"O116": -1.43, "H170": 0.58}, "homo_lumo_gap_eV": {"r²SCAN+rVV10": 6.59, "HSE06-D3(BJ)": 6.98}}], "vibrations_at_its_top": {"method": "r²SCAN+rVV10, harmonic, with imaginary wavenumbers written as negative", "moving_atoms": "C3H11CoOSi", "zero_point_energy_less_the_reactants_eV": 0.09, "wavenumbers_per_cm": [3120, 3098, 3097, 3091, 3084, 3077, 3021, 3007, 3002, 1699, 1489, 1465, 1454, 1452, 1447, 1443, 1437, 1267, 1261, 1249, 1190, 1100, 906, 845, 843, 799, 758, 743, 688, 679, 668, 617, 385, 325, 312, 284, 267, 253, 238, 226, 205, 178, 164, 152, 137, 126, 89, 78, 74, 58, -742]}, "positions_Å": {"saddle 2": "O72 -0.14 9.12 12.22; O73 1.65 11.81 12.04; O76 3.11 9.19 12.16; O77 4.76 11.94 12.43; O78 3.19 14.76 12.35; O80 6.35 9.21 12.40; Co92 1.47 10.03 12.71; Co93 3.10 12.87 12.91; Co96 4.65 10.06 13.16; O111 1.52 13.59 14.07; O114 4.65 8.10 14.11; O116 3.47 10.81 14.73; Si130 3.32 10.60 16.37; C131 4.98 10.62 17.21; H132 5.68 9.91 16.76; H133 5.44 11.61 17.15; H134 4.87 10.36 18.27; C135 2.25 11.97 17.06; H136 2.68 12.96 16.89; H137 2.10 11.86 18.14; H138 1.25 11.93 16.60; C139 2.44 8.97 16.73; H140 1.36 9.13 16.83; H141 2.80 8.50 17.65; H142 2.57 8.25 15.91; H169 1.33 10.14 14.34; H170 2.29 10.44 14.40", "the surface after the step": "O72 -0.06 9.17 12.28; O73 1.63 11.78 12.07; O76 3.09 9.23 12.07; O77 4.72 11.91 12.49; O78 3.18 14.79 12.34; O80 6.44 9.17 12.32; Co92 1.55 10.04 12.96; Co93 3.04 12.89 12.83; Co96 4.71 9.98 12.85; O111 1.53 13.61 14.07; O114 4.64 8.30 14.06; H169 1.56 10.02 14.54"}}, {"sort": "the group's removal with the co-reactant", "equation": "C₃H₉Si* + H₂ → C₃H₁₀Si + H*", "reacting_bonds": {"where_the_path's_search_began": "with its hydrogen going to an O atom bonded to three Co and one Si, for the first molecule that was tried", "bonds_to_form": ["Si130–H169", "H170–O116"], "bonds_to_break": ["H169–H170", "Si130–O116"]}, "outcome": "Three saddles were found on the path.", "values": [{"quantity": "energy of the highest saddle, from the reactants apart", "eV": {"r²SCAN+rVV10": 1.47, "HSE06-D3(BJ)": 1.4, "optB88-vdW": 1.39, "rev-vdW-DF2": 1.35}, "agreement": "The slab's 4 methods with dispersion agree on the sign, and span 0.12 eV, or 8% of r²SCAN+rVV10's value."}, {"quantity": "largest rise to a saddle on the path itself, between the two states that give it in r²SCAN+rVV10", "definition": "The energy of saddle 3 less that of the path's start. It's the path's largest rise from a minimum to a later saddle. That minimum lies above the reactants apart, so the rise from the gas is larger.", "eV": {"r²SCAN+rVV10": 1.41, "HSE06-D3(BJ)": 1.36, "optB88-vdW": 1.24, "rev-vdW-DF2": 1.15}, "agreement": "The slab's 4 methods with dispersion span 0.26 eV, or 18% of r²SCAN+rVV10's value."}, {"quantity": "reaction energy with all the products on the surface, from the reactants apart", "eV": {"r²SCAN+rVV10": 0.96, "HSE06-D3(BJ)": 0.94, "optB88-vdW": 0.93, "rev-vdW-DF2": 0.9}, "agreement": "The slab's 4 methods with dispersion agree on the sign, and span 0.06 eV, or 6% of r²SCAN+rVV10's value."}, {"quantity": "reaction energy with the by-product in the gas, from the reactants apart", "eV": {"r²SCAN+rVV10": 1.72, "HSE06-D3(BJ)": 1.77, "optB88-vdW": 1.78, "rev-vdW-DF2": 1.49}, "agreement": "The slab's 4 methods with dispersion agree on the sign, and span 0.29 eV, or 17% of r²SCAN+rVV10's value."}, {"quantity": "desorption energy of the by-product, which includes the surface's relaxation afterwards, with no barrier searched for", "eV": {"r²SCAN+rVV10": 0.75, "HSE06-D3(BJ)": 0.83, "optB88-vdW": 0.85, "rev-vdW-DF2": 0.6}, "agreement": "The slab's 4 methods with dispersion agree on the sign, and span 0.25 eV, or 33% of r²SCAN+rVV10's value."}], "notes": ["Where two minima follow each other on the path, the saddle between them wasn't located. They can differ in conformation or in bonding."], "states": [{"state": "saddle 3", "is": "a saddle", "energy_eV": 1.47, "lengths_Å": {"Si130–H169": 1.54, "H170–O116": 0.97, "H169–H170": 2.66, "Si130–O116": 2.38}, "angles_deg": {"H170–H169–Si130": 73, "O116–Si130–H169": 76, "H169–H170–O116": 70, "Si130–O116–H170": 96}, "imaginary_wavenumber_per_cm": 133, "bonded_neighbours_Å": {"O116": "H170 0.97, Co92 1.92", "Si130": "H169 1.54, C139 1.88, C135 1.88, C131 1.90", "H169": "Si130 1.54", "H170": "O116 0.97"}, "bader_charges_e": {"O116": -1.23, "Si130": 2.89, "H169": -0.7, "H170": 0.53}, "moments_muB": {"cell": 0.0, "Co85": -2.62, "Co88": 2.62, "Co86": 2.61, "Co95": 2.61}, "gap_eV": {"r²SCAN+rVV10": 0.93, "HSE06-D3(BJ)": 2.65}, "dipole_e_Å": -0.31, "other_bonds_since_the_reactants": "Co96–O116 parted"}, {"state": "the path's end", "is": "a minimum", "energy_eV": 0.96, "lengths_Å": {"Si130–H169": 1.51, "H170–O116": 0.96, "H169–H170": 2.87, "Si130–O116": 3.37}, "bonded_neighbours_Å": {"O116": "H170 0.96, Co92 1.98, Co88 2.05", "Si130": "H169 1.51, C139 1.87, C131 1.87, C135 1.88", "H169": "Si130 1.51", "H170": "O116 0.96"}, "bader_charges_e": {"O116": -1.23, "Si130": 2.89, "H169": -0.72, "H170": 0.53}, "moments_muB": {"cell": 0.0, "Co88": 2.63, "Co85": -2.61, "Co95": 2.61, "Co86": 2.61}, "gap_eV": {"r²SCAN+rVV10": 0.88, "HSE06-D3(BJ)": 2.57}, "dipole_e_Å": -0.07, "other_bonds_since_the_reactants": "Co88–O116 formed, and Co96–O116 parted"}, {"state": "the surface after the step", "is": "a minimum", "lengths_Å": {"H170–O116": 0.96}, "bonded_neighbours_Å": {"O116": "H170 0.96, Co92 1.97, Co88 2.07", "H170": "O116 0.96"}, "bader_charges_e": {"O116": -1.24, "H170": 0.55}, "moments_muB": {"cell": 0.0, "Co88": 2.64, "Co85": -2.61, "Co86": 2.61, "Co95": 2.61}, "gap_eV": {"r²SCAN+rVV10": 0.86, "HSE06-D3(BJ)": 2.52}, "band_edges_from_the_vacuum_eV": {"r²SCAN+rVV10": {"highest_filled": -3.5, "lowest_empty": -2.65}, "HSE06-D3(BJ)": {"highest_filled": -4.38, "lowest_empty": -1.86}}, "dipole_e_Å": -0.15, "other_bonds_since_the_reactants": "Co88–O116 formed, and Co96–O116 parted"}]}], "rates": {"about": "Rates are by transition-state theory, from each named method's energies on r²SCAN+rVV10's structures, with a value for each temperature. The spread is the range of the methods' logarithms. rev-vdW-DF2 and optB88-vdW are close kin, so their agreement shows little. Gases are ideal, with their translation, rigid rotation, symmetry number and spin. Calculated vibrations are r²SCAN+rVV10's harmonic ones, of the whole molecule and of the surface's light atoms that it engages. A small imaginary one counts as real, and any under 50 cm⁻¹ is raised to that. Estimated vibrations come from a rule of ours, which turns a gas's rigid motions into soft vibrations and is fitted to calculated ones, so their prefactors are only typical ones. On 919 calculated states, most of them outside that fit, it misses the free energy's thermal part by 12% on average (about 13-fold in a rate at 280 °C), and by far more with bulky ligands, so it's shifted to match a like calculated state where there is one. Every site is taken to cover 0.2 nm², to match the calculated one, to ignore its neighbours and to trap each molecule that strikes it while it's empty. Desorption follows from that by detailed balance. “At once” marks a constant over kT/h, about 10¹³ s⁻¹, where this theory fails and no spread is given. A reaction's rate is how fast an unreacted site is converted for good, if that were its only reaction. A layer's group that leaves as a molecule counts as lost only once it's in the gas. The rate includes the wait for a molecule, so it can't exceed the collisions, and methods that all reach that limit may still differ on the barrier. Tunnelling, other conformers and a weakly bound molecule's free gliding are left out, so the spread isn't the whole error. These are single steps on an ideal face, and not rates of growth.", "celsius": [150, 250, 350, 450], "gas_pressure_Pa": 10, "log10_collisions_with_a_site_per_second": [5.3, 5.2, 5.2, 5.1], "reactions": [{"equation": "C₃H₉OSi* + H₂ → C₃H₁₀OSi + H*", "vibrations": "calculated", "log10_reverse_rate_constant_per_second": {"r²SCAN+rVV10": [12.1, 12.2, 12.3, 12.3], "rev-vdW-DF2": [11.6, 11.8, 11.9, 12.0], "optB88-vdW": [11.6, 11.8, 11.9, 12.0], "HSE06-D3(BJ)": [11.7, 11.9, 12.0, 12.1], "spread": [0.5, 0.4, 0.4, 0.3]}, "desorption_of_its_by_product": {"log10_prefactor_per_second_at_250_C": 18.2, "arrhenius_activation_energy_eV_at_250_C": {"r²SCAN+rVV10": 0.99, "rev-vdW-DF2": 0.78, "optB88-vdW": 1.03, "HSE06-D3(BJ)": 1.04}, "log10_rate_constant_per_second": {"r²SCAN+rVV10": [6.3, 8.6, 10.1, 11.2], "rev-vdW-DF2": [8.8, 10.6, 11.8, 12.7], "optB88-vdW": [5.9, 8.3, 9.8, 11.0], "HSE06-D3(BJ)": [5.8, 8.2, 9.8, 10.9], "spread": [3.0, 2.4, 2.0, 1.8]}}, "log10_chance_that_a_colliding_molecule_reacts_before_it_leaves": {"r²SCAN+rVV10": [-16.8, -12.9, -10.2, -8.4], "rev-vdW-DF2": [-11.9, -9.0, -7.2, -6.2], "optB88-vdW": [-15.8, -12.1, -9.6, -7.8], "HSE06-D3(BJ)": [-17.3, -13.3, -10.6, -8.7], "spread": [5.4, 4.3, 3.4, 2.5]}, "log10_rate_per_site_per_second_if_it_were_the_only_reaction": {"r²SCAN+rVV10": [-11.5, -7.7, -5.1, -3.2], "rev-vdW-DF2": [-6.7, -3.8, -2.0, -1.1], "optB88-vdW": [-10.5, -6.9, -4.4, -2.7], "HSE06-D3(BJ)": [-12.1, -8.1, -5.4, -3.6], "spread": [5.4, 4.3, 3.4, 2.5]}}, {"equation": "C₃H₉Si* + H₂ → C₃H₁₀Si + H*", "vibrations": "estimated", "log10_rate_per_site_per_second_if_it_were_the_only_reaction": {"r²SCAN+rVV10": [-16.2, -12.5, -10.0, -8.2], "rev-vdW-DF2": [-14.6, -11.3, -9.0, -7.3], "optB88-vdW": [-15.2, -11.7, -9.3, -7.6], "HSE06-D3(BJ)": [-15.3, -11.8, -9.4, -7.7], "spread": [1.6, 1.2, 1.0, 0.9]}}]}, "notes_on_the_results": {"doubts": ["No bound state of the whole molecule was found."]}, "run_times": ["r²SCAN+rVV10 relaxation in our DFT code, with the learned potential PET-MAD, given Zn for Co, choosing the steps, 11 runs (155 to 170 atoms): 712 to 3,956 s each on 16 vCPUs (AMD EPYC, Intel Xeon).", "r²SCAN+rVV10 single point in our DFT code, with a search for lower electronic states, 24 runs (155 to 170 atoms): 441 to 3,253 s each on 16 vCPUs (AMD EPYC, Intel Xeon).", "r²SCAN+rVV10 relaxation of a molecule in our DFT code, with the learned potential PET-MAD choosing the steps, 3 runs (2 to 15 atoms): 13 to 44 s each on 8 vCPUs (AMD EPYC, Intel Xeon).", "r²SCAN+rVV10 single point of a molecule in our DFT code, with a search for lower electronic states, 3 runs (2 to 15 atoms): 18 to 179 s each on 8 vCPUs (AMD EPYC, Intel Xeon).", "search for the step's paths with the learned potential PET-MAD and D3(BJ), 2 runs (170 atoms): 4,112 to 4,213 s each on 32 vCPUs (AMD EPYC, Intel Xeon).", "r²SCAN+rVV10 search for saddles and their ends in our DFT code, with the learned potential PET-MAD, given Zn for Co, choosing the steps, 2 runs (170 atoms): 8,921 to 20,946 s each on 16 vCPUs (AMD EPYC, Intel Xeon).", "anneals by molecular dynamics, and relaxations with a learned potential, and not DFT, 2 runs (155 to 156 atoms): 20 to 57 s each on one shared H100.", "rev-vdW-DF2 single point of a molecule in our DFT code, with a search for lower electronic states, 3 runs (2 to 15 atoms): 10 to 36 s each on 8 vCPUs (AMD EPYC, Intel Xeon).", "optB88-vdW single point of a molecule in our DFT code, with a search for lower electronic states, 3 runs (2 to 15 atoms): 10 to 41 s each on 8 vCPUs (AMD EPYC, Intel Xeon).", "HSE06-D3(BJ) single point of a molecule in our DFT code, with a search for lower electronic states, 3 runs (2 to 15 atoms): 9 to 54 s each on 8 vCPUs (AMD EPYC, Intel Xeon).", "rev-vdW-DF2 single point in our DFT code, with a search for lower electronic states (168 atoms): 231 s on 16 vCPUs (AMD EPYC).", "optB88-vdW single point in our DFT code, with a search for lower electronic states (168 atoms): 378 s on 16 vCPUs (AMD EPYC).", "HSE06-D3(BJ) single point in our DFT code, with a search for lower electronic states (168 atoms): 1,874 s on 16 vCPUs (AMD EPYC).", "rev-vdW-DF2 single points on 5 structures in our DFT code, with a search for lower electronic states (170 atoms): 1,538 s on 16 vCPUs (AMD EPYC).", "optB88-vdW single points on 5 structures in our DFT code, with a search for lower electronic states (170 atoms): 2,997 s on 16 vCPUs (Intel Xeon).", "HSE06-D3(BJ) single points on 5 structures in our DFT code, with a search for lower electronic states (170 atoms): 16,062 s on 16 vCPUs (Intel Xeon).", "rev-vdW-DF2 single points on 6 structures in our DFT code, with a search for lower electronic states (170 atoms): 1,470 s on 16 vCPUs (AMD EPYC).", "optB88-vdW single points on 6 structures in our DFT code, with a search for lower electronic states (170 atoms): 5,652 s on 16 vCPUs (Intel Xeon).", "HSE06-D3(BJ) single points on 6 structures in our DFT code, with a search for lower electronic states (170 atoms): 16,152 s on 16 vCPUs (Intel Xeon).", "r²SCAN+rVV10 force constants by finite differences in our DFT code, 8 runs (155 to 170 atoms): 2,799 to 9,128 s each on 16 vCPUs (Intel Xeon).", "r²SCAN+rVV10 force constants by finite differences in our DFT code, 2 runs (2 to 15 atoms): 25 to 947 s each on 8 vCPUs (AMD EPYC, Intel Xeon)."]}